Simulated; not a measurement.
{"formula": "K4MgBr6", "space_group": "R-3c", "property": "relaxed structure and formation energy", "method": {"name": "r²SCAN+rVV10", "program": "dft"}, "notes": ["A learned potential took the relaxation's first steps, and DFT finished it. No distortion of lower symmetry was looked for, except any that an order of spins or orbitals brings, so the crystal may be unstable against one.", "The hull is built from a list of measured and predicted phases of these elements, in the same method. Most of those were relaxed by a learned potential and then loosely by DFT, which in a few left the potential's cell as it was.", "A label such as K1 counts that element's sites, in the structure's order.", "The formation energy is relative to bcc K, hcp Mg and solid Br₂.", "Our list of phases has no other structure of this formula, so none was compared.", "The gap of a halide in r²SCAN+rVV10 is typically 25 to 35% too narrow, by our tests."], "values": {"formation_energy_eV_per_atom": -1.915, "energy_above_hull_meV_per_atom": 0, "cohesive_energy_eV_per_atom": 3.22, "band_gap_eV": 4.8, "gap_is_direct": false, "least_direct_gap_eV": 4.86, "density_g_per_cm3": 3.15, "volume_Å3_per_atom": 31.66, "magnetic_order": "none", "dimensions_of_bonding": 3, "is_polar": false, "nearest_neighbours_Å": {"Mg–Br": 2.7, "K–Br": 3.19}, "neighbours": {"K1": "6 Br at 3.19 Å [distorted KBr₆ trigonal prism]", "K2": "8 Br at 3.32 to 3.49 Å", "Mg": "6 Br at 2.70 Å [MgBr₆ octahedron]", "Br": "1 Mg at 2.70 Å and 5 K at 3.19 to 3.49 Å"}, "shortest_distances_of_other_pairs_Å": {"K–Mg": 3.86}, "lowest_mixture_of_other_formulas": [{"formula": "KBr", "space_group": "Fm-3m", "share_of_atoms": 0.545, "formation_energy_eV_per_atom": -1.979, "structure_is_from": "the Materials Project"}, {"formula": "KMgBr3", "space_group": "Pnma", "share_of_atoms": 0.455, "formation_energy_eV_per_atom": -1.839, "structure_is_from": "Alexandria"}], "energy_above_that_mixture_meV_per_atom": 0}, "structure": {"cell": {"a": 12.495, "c": 15.454}, "sites": [["K", "6a", 0, 0, 0.25], ["K", "18e", 0.3777, 0, 0.25], ["Mg", "6b", 0, 0, 0], ["Br", "36f", 0.032, 0.1904, 0.3992]], "relaxed_in": "r²SCAN+rVV10", "before_relaxation": {"source": "a calculated one from the Alexandria database", "space_group": "R-3c", "cell": {"a": 12.82, "c": 15.812}, "sites": [["K", "6a", 0, 0, 0.25], ["K", "18e", 0.3781, 0, 0.25], ["Mg", "6b", 0, 0, 0], ["Br", "36f", 0.0323, 0.1879, 0.4005]]}}, "notes_on_the_results": {"notes": ["The relaxed crystal is itself among the listed phases, one from Alexandria.", "No moments survive from a start with parallel spins.", "The band gap is indirect, from a point near k = (0.28, 0.28, 0) to Γ. At their nearest, the two edges' k-points lie 0.28 Å⁻¹ apart. The least direct gap lies at Γ. Here k is in the reciprocal axes of the conventional cell."], "on_the_method": {"known_error": "On compounds with a large volume per atom in our tests, it missed measured formation enthalpies by 0.06 eV per atom and volumes by 1.7% on average. Its competing phases and elements may have used any of our builds. Put on one zero, their energies agreed within 0.13 meV per atom in nine of ten, but about one magnetic run in fifty ended in another state."}}, "run_times": {"relaxation_and_ground_state": ["The learned potential PET-MAD, first guess at the structure, which DFT may not use (22 atoms): 13 s on 4 vCPUs (AMD EPYC).", "r²SCAN+rVV10 single point, 2 runs (22 atoms): 18 s (54 k-points) and 35 s (3×3×3 k-mesh, spin-polarised) on 4 vCPUs (Intel Xeon 6975P-C).", "r²SCAN+rVV10 relaxation (22 atoms, 3×3×3 k-mesh, 5 steps): 26 s on 4 vCPUs (Intel Xeon 6975P-C).", "r²SCAN+rVV10 single point with band energies, 2 runs (22 atoms, 3×3×3 k-mesh): 17 s (bands at 14 k-points) and 31 s (bands at 28 k-points) on 4 vCPUs (Intel Xeon 6975P-C).", "Together these used 9.3 vCPU-minutes."]}}